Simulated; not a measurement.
{"formula": "SbP5O14", "space_group": "Pnma", "property": "point defect", "of": {"defect": "Cr on Sb's site"}, "method": {"name": "r²SCAN supercell at one k-point, searched from several starting structures in PBEsol, corrected for its size, and set against HSE06's band edges", "program": "VASP 6.6.1, with our DFT code for the band edges and the permittivity, and pydefect 0.10.1 for the correction", "known_error": "Twenty-nine levels of Ti to Cu, nearly all in tetrahedral semiconductors, were 0.2 eV from measured ones on average, but both in gaps of over 3.5 eV were 0.8 too high; formation energies were 0.5 eV off for Schottky and Frenkel pairs, nearly all in halides, and a like calculation of neutral oxygen vacancies was 0.8 eV off."}, "notes": ["Charges from +4 to −3 were calculated, in a supercell of 80 atoms whose images lie 8.7 Å apart. There, at one mean-value k-point, away from Γ, VASP relaxed 55 defect structures with PBEsol, and then, with r²SCAN, the best at each charge that the defect held. A relaxation stops, often at its first step in the second functional, once it is predicted to gain under 4 meV more in the first or 8 meV in the second, and that gain is counted. One that runs out of steps may have up to 50 meV left. The size correction (after Kumagai and Oba) uses a static permittivity of 11 to 21 by axis.", "The band edges are HSE06's, by our DFT code, 6.3 eV apart. Aligned by the mean electrostatic potential, HSE06's valence-band top lies 0.61 eV below r²SCAN's, and its conduction-band bottom 0.30 eV above r²SCAN's, whose gap is 5.41 eV with the supercell's settings. These values leave out spin–orbit coupling, which narrows the ground state's gap by 0.14 eV. Unless it is said below, a deep level stays put while those edges move, so its depth changes by that edge's shift.", "Only the nearest neighbours are listed, so longer bonds may be left out.", "The remaining notes are on the crystal's structure and ground state.", "The gap in r²SCAN is typically 20 to 30% too narrow, by our tests.", "With spin–orbit coupling a gap in r²SCAN is usually too narrow, so it needn't be nearer the real one than the gap without."], "caution": "Some of these results are doubtful; see the notes after them.", "structure": {"cell": {"a": 8.739, "b": 12.884, "c": 9.117}, "sites": [["Sb", "4c", 0.0207, 0.25, 0.083], ["P", "4c", 0.435, 0.25, 0.0056], ["P", "8d", 0.0029, 0.582, 0.2999], ["P", "8d", 0.248, 0.5652, 0.7721], ["O", "4c", 0.2768, 0.25, 0.9492], ["O", "4c", 0.4707, 0.25, 0.165], ["O", "8d", 0.0059, 0.6305, 0.156], ["O", "8d", 0.0296, 0.1536, 0.5641], ["O", "8d", 0.1248, 0.5026, 0.6755], ["O", "8d", 0.1511, 0.1161, 0.1617], ["O", "8d", 0.1559, 0.526, 0.3491], ["O", "8d", 0.1737, 0.6259, 0.8893]], "relaxed_in": "r²SCAN", "starting_structure": "a guess, made by putting other elements into another crystal's structure, and relaxing or resizing it with learned potentials"}, "values": {"stable_charges": null, "transition_levels": null, "formation_energy_with_fermi_level_at_valence_band_top_eV": null, "formation_energy_with_fermi_level_in_mid_gap_eV": null}, "ground_state": {"method": "r²SCAN", "program": "our DFT code", "energy_above_hull_meV_per_atom": 0, "magnetic_order": "none"}, "notes_on_the_results": {"notes": ["The defect's levels aren't settled, since at a charge of +1 a run didn't finish or didn't settle, and at a charge of +4, +3, −2 and −3 the whole cell rearranged. Started from the same rearrangement, the perfect supercell gains nothing that matters in PBEsol, so the rearrangement is the defect's own, and reaches too far for this cell.", "The study goes on without counting those runs of the defect, so none of the numbers below is settled. That leaves no calculated state at a charge of +4, +3, +1, −2 and −3, though one there may be stable. It may lie far lower, so any formation energy below may be far too high, and any charge beyond those that were calculated is a guess. As the Fermi level rises through the gap, the defect's charge goes from +2 to 0, then −1. (+2/0) isn't settled: at a charge of +1, a state that holds its electron may be missing. Whatever that state's energy, the charges +2 and 0 cross 0.78 eV above the valence-band top and 5.55 eV below the conduction-band bottom. The charge of 0 may not be stable at all, since the state at a charge of +1 may lie lower. (0/−1) lies 3.50 eV above the valence-band top and 2.82 eV below the conduction-band bottom.", "At a charge of +2, with one unpaired electron and 60% of the atoms' spin on one Cr, it has 5 O at 1.87 to 1.97 Å, where Sb had 6 O at 2.19 to 2.55 Å (of which 1 O is now 3.50 Å away), and lies 0.8 Å off the site. At a charge of 0, with three unpaired electrons and 97% of the atoms' spin on one Cr, it has 5 O at 1.88 to 1.99 Å, where Sb had 6 O at 2.19 to 2.55 Å (of which 1 O is now 3.37 Å away), and lies 0.7 Å off the site. At a charge of −1, with four unpaired electrons and 98% of the atoms' spin on one Cr, it has 5 O at 2.09 to 2.26 Å, where Sb had 6 O at 2.19 to 2.55 Å (of which 1 O is now 3.11 Å away), and lies 0.4 Å off the site.", "Formation energy, not settled: 2.01 eV with the Fermi level in mid-gap (0.45 eV at the valence-band top and −0.82 eV at the conduction-band bottom), under the conditions of growth that favour the defect most, with chemical potentials, counted from the elements at 0 K, of −3.91 eV for Cr and −0.64 eV for Sb, in equilibrium with solid P₂O₅ from the Materials Project and solid CrP₃O₉ from the Materials Project. Where the energy is below zero, the defect would form until it had moved the Fermi level.", "At a charge of −1 the defect can capture a hole from the valence-band top, which frees 3.50 eV. Its luminescence isn't settled, since its levels aren't, so these numbers are only for information. The atoms then move, by 3.5 amu^½ Å in mass-weighted distance, and give 1.61 eV to phonons, so the emission peaks at 1.89 eV. Of that relaxation, 0.52 eV is the correction for the cell's size, mostly for the ions' polarisation beyond it. The motion and its forces are only those within the cell. By the forces that set off that motion, the phonons' mean energy is 77 meV, and so the Huang–Rhys factor is 21. That makes the band 0.83 eV wide at half its height in the cold, and 0.87 eV at 300 K. The two states' parabolas cross 0.55 eV up, which is the classical barrier to capture without light. Any error in HSE06's gap passes into these energies.", "At a charge of +3, +1, −1 and −3 at least one starting structure didn't settle, or rearranged the whole cell, and is left out. Where Cr has a partly filled d or f shell, its levels are less sure, since r²SCAN misplaces such a shell.", "These further numbers aren't settled. States at a charge of +4, +3, −2 and −3 aren't counted, since the whole cell rearranged. If they are counted, then by r²SCAN's own states, at +4, +3, +2, 0, −1, −2 and −3, (+4/+3) lies 0.46 eV above the valence-band top, (+3/0) lies 0.90 eV above the valence-band top, (−1/−3) lies 1.41 eV below the conduction-band bottom and the uncounted state at a charge of −2 misses being stable by 0.18 eV.", "The remaining notes are on the crystal's structure and ground state.", "The ground state's band edges weren't searched for again with spin–orbit coupling, so its gap with that may be too wide."]}, "run_times": {"this_property": ["Our DFT code, r²SCAN single point (80 atoms, 12 k-points): 10 s on 16 vCPUs (AMD EPYC).", "Our DFT code, HSE06 single point with band energies (80 atoms, 4 k-points, bands at 2 k-points): 5.6 min on 32 vCPUs (Intel Xeon).", "Our DFT code, r²SCAN single point with band energies (80 atoms, 24 k-points, bands at 4 k-points): 55 s on 16 vCPUs (Intel Xeon).", "Our DFT code, r²SCAN DFPT Γ-point phonons, permittivity and Born charges with their ground state (80 atoms, 12 k-points, further k-points of its own for the field's response): 4.3 min on 16 vCPUs (AMD EPYC).", "pydefect, finite-size charge corrections, 39 runs: 2 to 4 s each on 4 vCPUs (AMD EPYC), summing to 2.0 min.", "Its runs, timed or not, include those on the perfect crystal, and any on an element, but not those behind its hull of competing phases."]}}